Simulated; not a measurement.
{"formula": "Pt6InGa", "space_group": "P4/mmm", "property": "relaxed structure and formation energy", "method": {"name": "r²SCAN", "program": "our DFT code", "known_error": "On alloys and other crystals with few anions or none in our tests, it missed measured formation enthalpies by 0.05 eV per atom and volumes by 1.5% on average. Its competing phases and elements may have used any of our builds. Put on one zero, their energies agreed within 0.13 meV per atom in nine of ten, but about one magnetic run in fifty ended in another state."}, "notes": ["A learned potential took the relaxation's first steps, and DFT finished it. No distortion of lower symmetry was looked for, except any that an order of spins or orbitals brings, so the crystal may be unstable against one.", "The values with spin–orbit coupling rest on a further run, with no atom moved. All the others leave it out. In our tests on six compounds, our DFT code and VASP differed by 0.01 eV per atom on average in the coupling's effect on the formation energy.", "The hull is built from a list of measured and predicted phases of these elements, in the same method. Most of those were relaxed by a learned potential and then loosely by DFT, which in a few left the potential's cell as it was.", "In our tests the cohesive energies of 22 transition metals missed by 0.4 eV per atom on average, and a compound carries its elements' errors in proportion.", "The states at the Fermi level are averaged over about 0.1 eV.", "A label such as Pt1 counts that element's sites, in the structure's order.", "The formation energy is relative to fcc Pt, tetragonal In and α-Ga.", "Our list of phases has no other structure of this formula, so none was compared."], "structure": {"cell": {"a": 3.966, "c": 7.912}, "sites": [["Pt", "1a", 0, 0, 0], ["Pt", "1b", 0, 0, 0.5], ["Pt", "4i", 0, 0.5, 0.2598], ["In", "1c", 0.5, 0.5, 0], ["Ga", "1d", 0.5, 0.5, 0.5]], "relaxed_in": "r²SCAN", "before_relaxation": {"source": "a calculated one from the Alexandria database", "space_group": "P4/mmm", "cell": {"a": 4.002, "c": 7.982}, "sites": [["Pt", "1a", 0, 0, 0], ["Pt", "1b", 0, 0, 0.5], ["Pt", "4i", 0, 0.5, 0.26], ["In", "1c", 0.5, 0.5, 0], ["Ga", "1d", 0.5, 0.5, 0.5]]}}, "values": {"formation_energy_eV_per_atom": -0.443, "energy_above_hull_meV_per_atom": 14, "cohesive_energy_eV_per_atom": 5.36, "band_gap_eV": 0.0, "states_at_fermi_level_per_eV_per_atom": 0.76, "unenhanced_sommerfeld_coefficient_mJ_per_K2_per_mol_of_atoms": 1.79, "density_g_per_cm3": 18.08, "volume_Å3_per_atom": 15.56, "magnetic_order": "none", "formation_energy_with_spin_orbit_eV_per_atom": -0.415, "band_gap_with_spin_orbit_eV": 0.0, "states_at_fermi_level_with_spin_orbit_per_eV_per_atom": 0.7, "dimensions_of_bonding": 3, "is_polar": false, "nearest_neighbours_Å": {"Pt–Ga": 2.75, "Pt–Pt": 2.75, "Pt–In": 2.8}, "neighbours": {"Pt1": "4 In at 2.80 Å and 8 Pt at 2.86 Å [cuboctahedron]", "Pt2": "8 Pt at 2.75 Å and 4 Ga at 2.80 Å [cuboctahedron]", "Pt3": "8 Pt (2 at 2.75, 4 at 2.80 and 2 at 2.86 Å), 2 Ga at 2.75 Å and 2 In at 2.86 Å [cuboctahedron]", "In": "12 Pt (4 at 2.80 and 8 at 2.86 Å) [cuboctahedron]", "Ga": "12 Pt (8 at 2.75 and 4 at 2.80 Å) [cuboctahedron]"}, "shortest_distances_of_other_pairs_Å": {"In–Ga": 3.96, "In–In": 3.97, "Ga–Ga": 3.97}, "lowest_mixture_of_other_formulas": [{"formula": "Pt3Ga", "space_group": "P4/mbm", "share_of_atoms": 0.5, "formation_energy_eV_per_atom": -0.48, "structure_is_from": "the Materials Project"}, {"formula": "Pt3In", "space_group": "Pm-3m", "share_of_atoms": 0.5, "formation_energy_eV_per_atom": -0.433, "structure_is_from": "the Materials Project"}], "energy_above_that_mixture_meV_per_atom": 14}, "notes_on_the_results": {"notes": ["The relaxed crystal is itself among the listed phases, one from Alexandria.", "No lower state came from starting with parallel or opposed spins."]}, "run_times": {"relaxation_and_ground_state": ["The learned potential PET-MAD, first guess at the structure, which DFT may not use (8 atoms): 10 s on 4 vCPUs (AMD EPYC).", "Our DFT code, r²SCAN single point, 11 runs (8 atoms): from 8 s (64 k-points, spin-polarised) to 19 s (294 k-points, spin-polarised, light settings) on 4 vCPUs, summing to 2.6 min.", "Our DFT code, r²SCAN relaxation (8 atoms, 294 k-points, 4 steps): 15 s on 4 vCPUs (AMD EPYC).", "Our DFT code, r²SCAN single point with band energies (8 atoms, 384 k-points, bands at 178 k-points): 20 s on 4 vCPUs (AMD EPYC).", "Our DFT code, r²SCAN single point with density of states (8 atoms, 144 k-points, 1,152-point k-mesh for the density of states): 15 s on 4 vCPUs (AMD EPYC).", "Our DFT code, r²SCAN+SOC single point with density of states (8 atoms, 144 k-points, 1,152-point k-mesh for the density of states): 14 s on 16 vCPUs (AMD EPYC).", "Together these used 18 vCPU-minutes."]}}